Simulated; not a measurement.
{"formula": "Ag2TeO3", "space_group": "P2_1/c", "property": "spin–orbit splittings at the band edges", "method": {"name": "r²SCAN with spin–orbit coupling", "program": "dft", "known_error": "In our tests on 11 semiconductors with no atom heavier than tellurium, r²SCAN's split-off energies were typically 5% under the measured ones (in Carrier and Wei, arXiv:cond-mat/0403409), while its gaps are usually too narrow, and its spin splittings have had only one test against measurement (Sakano et al., arXiv:1205.3005)."}, "notes": ["The bands, and so the gap, were made self-consistent with spin–orbit coupling, with no atom moved.", "The crystal has an inversion, which with time reversal keeps every level twofold, so no band's spins are split.", "Coordinates of k are in the reciprocal axes of the conventional cell.", "The remaining notes are on the crystal's structure and ground state.", "r²SCAN puts Cu's and Ag's filled d levels too high, so such a compound's gap is typically 0.8 to 1.5 eV too narrow, and can close."], "values": {"r²SCAN_gap_without_the_coupling_eV": 2.04, "r²SCAN_gap_with_the_coupling_eV": 2.01, "valence_top_at": "zone-boundary point k = (0.5, 0, 0)", "conduction_bottom_at": "Γ", "valence_spin_splitting_meV": 0, "valence_spin_splitting_coefficient_α_eV_Å": 0, "conduction_spin_splitting_meV": 0, "conduction_spin_splitting_coefficient_α_eV_Å": 0}, "structure": {"cell": {"a": 4.912, "b": 10.467, "c": 7.149, "beta": 93.43}, "sites": [["Ag", "4e", 0.2635, 0.0737, 0.3861], ["Ag", "4e", 0.2625, 0.7521, 0.8867], ["Te", "4e", 0.2427, 0.0978, 0.8642], ["O", "4e", 0.1409, 0.611, 0.6277], ["O", "4e", 0.2424, 0.531, 0.1799], ["O", "4e", 0.2753, 0.2377, 0.6997]], "relaxed_in": "r²SCAN", "starting_structure": "a measured one from the Crystallography Open Database"}, "ground_state": {"method": "r²SCAN", "program": "dft", "energy_above_hull_meV_per_atom": 32, "magnetic_order": "none"}, "notes_on_the_results": {"notes": ["Without the coupling, neither edge is a threefold level that lies clear of the other bands, so no split-off energy is given."]}, "run_times": {"this_property": ["r²SCAN+SOC single point with band energies (24 atoms, 36 k-points, with a search for the band edges over many further k-points): 36 s on 16 vCPUs (AMD EPYC)."]}}